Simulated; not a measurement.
{"formula": "LaCoNi2", "space_group": "R-3m", "property": "optical response and colour of a metal", "method": {"name": "r²SCAN", "program": "dft", "known_error": "In our tests on 21 metals, its reflectance near 633 nm missed the measured one by 4 percentage points in the median, but by 19 to 28 in copper, TiN and AuAl₂, and in an earlier test by 38 in VN."}, "notes": ["The spectrum is that of independent particles, without local fields or spin–orbit coupling. The free electrons' damping isn't calculated, but taken as 0.1 eV. The transitions between bands are smeared by 0.1 eV, and their lifetimes, which would smooth peaks and dips, are left out.", "A reflectance is a flat surface's at normal incidence, and the colour is that of its mirror reflection in daylight. They and ε are means over polarisations. The film is free-standing and has that mean ε, and the sunlight is AM1.5G. The sphere is far smaller than the wavelength, and a value for a range is a mean over photon energy.", "These are the figures of the magnetic order that is given, and can change much with that order. The plasma energy and colour can be far off if the moments are false. r²SCAN misplaces the f levels of La, so the transitions from or to them are unreliable.", "The lowest plasmon is taken as the first energy at which ε₁ rises through zero with an ε₂ under 2, or under 5 if that zero is sharp. The strongest peak of energy loss can lie far higher. Over 8 eV ε₁ often grazes zero, so the plasmon can be many eV wide, and another zero could have counted. Its energy hasn't been tested against measurement.", "The remaining notes are on the crystal's structure and ground state.", "r²SCAN puts the magnetic metals Cr, Fe and Co too low in energy beside many of their compounds, so one that has been made can seem unstable, most of all where that element is among its competing phases.", "r²SCAN can give a metal moments that are too large, or that the real one lacks, and can choose the wrong order."], "values": {"unscreened_plasma_energy_of_free_electrons_eV": 3.6, "least_unscreened_plasma_energy_over_polarisations_eV": 2.73, "polarisation_of_plasmon_and_onset": "across c", "lowest_plasmon_eV": 9.09, "interband_onset_eV": null, "reflectance_percent": {"450 nm": 55, "550 nm": 56, "633 nm": 57, "650 nm": 57}, "permittivity_at_633_nm": {"ε1": -1.4, "ε2": 22}, "interband_ε2": {"0.5 eV": 56, "0.75 eV": 43, "1 eV": 29, "1.25 eV": 28, "1.5 eV": 26, "2 eV": 21, "3 eV": 14, "5 eV": 5.6}, "plasmonic_quality_−ε1/ε2_at_633_nm": 0.06, "colour_CIELAB": {"L*": 80, "a*": 1, "b*": 1, "C*": 1}, "sunlight_absorbed_by_an_opaque_piece_percent": 41, "daylight_through_a_10_nm_film_percent": 23, "width_of_hyperbolic_range_eV": 0.0, "absorption_of_a_small_sphere_in_water_um2_per_um3": {"400 to 700 nm": 14, "700 to 1350 nm": 4.6}, "mean_interband_ε2_from_800_to_2500_nm": 35}, "structure": {"cell": {"a": 4.075, "c": 14.691}, "sites": [["La", "3a", 0, 0, 0], ["Co", "3b", 0, 0, 0.5], ["Ni", "6c", 0, 0, 0.193]], "relaxed_in": "r²SCAN", "starting_structure": "a calculated one from the Alexandria database"}, "ground_state": {"method": "r²SCAN", "program": "dft", "energy_above_hull_meV_per_atom": 42, "magnetic_order": "antiferromagnetic"}, "notes_on_the_results": {"notes": ["The free electrons' plasma energy is 3.60 eV (4.0 across c and 2.7 along c). The plasmon is given for light polarised across c, where the crystal conducts best. With the transitions between bands, the lowest plasmon lies at 9.09 eV, where that polarisation's ε₁ rises through zero and ε₂, with the free electrons' part, is 1.8.", "For light polarised across c, the ε₂ of the transitions between bands is already over 1 at 0.3 eV, the lowest energy that is looked at, so no onset is given. A clear window, in which it stays under 1 just above the plasmon, is looked for only where the plasmon lies under 5 eV.", "At 633 nm, by axis, ε is −6.5 + 22i across c and 8.8 + 21i along c. Depending on the polarisation, it reflects 61% across c and 50% along c, a contrast of 12 points by the unrounded values.", "The absorption of a small sphere of it in water has no strong, clear peak between 0.5 and 5 eV, but rises to 96 μm² per μm³ by 5 eV. The sphere's plasmon needs ε₁ near −3.5 and a small ε₂.", "From 0.60 eV to 3.41 eV, ε₁ is negative for one polarisation and positive for another. But to count as hyperbolic it has to be larger in size than ε₂ in both, and no such range is 0.05 eV wide. Within that stretch it comes nearest at 0.92 eV, where ε is −17 + 43i across c and 15 + 18i along c."]}, "run_times": {"this_property": ["r²SCAN single point with independent-particle optics (8 atoms, 722 k-points, 361-point k-mesh for the optics, 162 bands, k·p interpolation between the k-points, spin-polarised): 71 s on 16 vCPUs (AMD EPYC)."]}}